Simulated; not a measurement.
{"formula": "Ba2VS4", "space_group": "P2_1/m", "property": "effective masses", "method": {"name": "r²SCAN+rVV10 without spin–orbit coupling or phonons, as the bare bands' conductivity masses, averaged over each edge's carriers at 300 K", "program": "The DFT code and BoltzTraP2 26.3.1", "known_error": "We have no test on magnets or on bands as narrow as its electrons' and holes', whose masses depend strongly on the functional, and whose real carriers often hop as small polarons."}, "notes": ["A carrier's mass is the harmonic mean over directions.", "The distance to the next band is the least at one k-point, among the states within 0.1 eV of the edge.", "The masses are averaged over magnetic domains.", "A density-of-states mass is that of one band with both spins which would hold as many carriers.", "The moments are held in their order, which a real crystal may have lost at 300 K. Another order, even of nearly the same energy, can halve or double a heavy mass.", "Coordinates of k are in the reciprocal axes of the conventional cell.", "The remaining notes are on the crystal's structure and ground state.", "r²SCAN+rVV10 can choose the wrong magnetic order, or give one to a crystal that really has none."], "caution": "Some of these results are doubtful; see the notes after them.", "structure": {"cell": {"a": 6.695, "b": 6.661, "c": 8.994, "beta": 109.62}, "sites": [["Ba", "2e", 0.194, 0.25, 0.4167], ["Ba", "2e", 0.2929, 0.25, 0.9631], ["V", "2e", 0.704, 0.25, 0.7858], ["S", "2e", 0.858, 0.25, 0.0465], ["S", "2e", 0.9176, 0.25, 0.6438], ["S", "4f", 0.4866, 0.5044, 0.7211]], "relaxed_in": "r²SCAN+rVV10", "starting_structure": "a calculated one from the Alexandria database"}, "values": {"electron_mass_mₑ": 3.7, "electron_masses_by_direction_mₑ": {"along b": 2.7, "at 13° from a": 2.8, "at 13° from the normal to the ab plane": 11}, "electron_density_of_states_mass_mₑ": 3.6, "effective_density_of_conduction_states_at_300_K_per_cm3": 1.7e+20, "conduction_bottom_at": "near k = (0.1, 0.29, −0.25)", "distance_to_the_next_conduction_band_of_its_spin_eV": 0.01, "distance_to_the_conduction_bottom_of_the_other_spin_eV": 0.68, "hole_mass_mₑ": 7.9, "hole_masses_by_direction_mₑ": {"at 17° from [10−1]": 6.0, "along b": 7.3, "along [101]": 13}, "hole_density_of_states_mass_mₑ": 7.3, "effective_density_of_valence_states_at_300_K_per_cm3": 4.9e+20, "valence_top_at": "near k = (0.31, 0.37, −0.1)", "distance_to_the_next_valence_band_of_its_spin_eV": 0.0, "distance_to_the_valence_top_of_the_other_spin_eV": 1.62}, "ground_state": {"method": "r²SCAN+rVV10", "program": "dft", "energy_above_hull_meV_per_atom": 17, "magnetic_order": "ferromagnetic", "kind_of_order_is_decided_in_this_method": false}, "notes_on_the_results": {"notes": ["HSE06 puts the conduction bottom at Γ, so the electrons' masses may differ from these.", "HSE06 puts the valence top near k = (0.1, 0, 0.26), so the holes' masses may differ from these.", "The gap of these bands, 0.22 eV, is well under HSE06's, 1.45, but HSE06 can overstate the gaps of such compounds, so either may be the nearer.", "The real crystal may be a metal, without these band edges.", "The remaining notes are on the crystal's structure and ground state.", "The magnetic order is undecided, since an order that lay near or below parallel spins in rougher runs has no final run on this structure.", "A distortion to a lower symmetry strains the crystal by up to 0.3% and shifts atoms by up to 0.02 Å, which is averaged out in the structure that is given.", "Calculated moments can open a gap as narrow as this crystal's in one that is really a metal, as r²SCAN's do in TaSe₂, though a real gap may also be wider."]}, "run_times": {"this_property": ["r²SCAN+rVV10 single point with band energies, 6 runs (14 atoms, 96 k-points, spin-polarised): from 32 s (bands at 2 k-points) to 68 s (bands at 320 k-points) on 16 vCPUs (AMD EPYC), summing to 5.1 min.", "BoltzTraP2, band interpolation and Boltzmann transport (14 atoms, 5 bands, 603 irreducible k-points): 7 s on 4 vCPUs (Intel Xeon).", "Together these used 82 vCPU-minutes."]}}